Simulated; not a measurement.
{"formula": "C10H8CdCl2I2N2", "space_group": "P2_1/c", "property": "spin–orbit splittings at the band edges", "method": {"name": "r²SCAN with spin–orbit coupling", "program": "dft", "known_error": "In our tests on 11 semiconductors with no atom heavier than tellurium, r²SCAN's split-off energies were typically 5% under the measured ones (in Carrier and Wei, arXiv:cond-mat/0403409), while its gaps are usually too narrow, and its spin splittings have had only one test against measurement (Sakano et al., arXiv:1205.3005)."}, "notes": ["The bands, and so the gap, were made self-consistent with spin–orbit coupling, with no atom moved.", "The crystal has an inversion, which with time reversal keeps every level twofold, so no band's spins are split.", "Coordinates of k are in the reciprocal axes of the conventional cell.", "The remaining notes are on the crystal's structure and ground state.", "The gap in r²SCAN+rVV10 is typically 20 to 30% too narrow, by our tests."], "caution": "The crystal's structure or ground state is in some doubt; see the notes after the results.", "structure": {"cell": {"a": 4.112, "b": 15.01, "c": 11.999, "beta": 92.63}, "sites": [["N", "4e", 0.0082, 0.1587, 0.0443], ["H", "4e", -0.0307, 0.0894, 0.6127], ["H", "4e", 0.2345, 0.7032, 0.7555], ["H", "4e", 0.1952, 0.636, 0.3044], ["H", "4e", 0.2166, 0.1943, 0.897], ["Cd", "2a", 0, 0, 0], ["C", "4e", 0.1304, 0.7235, 0.8328], ["C", "4e", -0.0187, 0.16, 0.5942], ["C", "4e", 0.1108, 0.687, 0.36], ["C", "4e", 0.118, 0.2191, 0.9734], ["C", "4e", 0.1108, 0.1903, 0.4964], ["I", "4e", 0.5112, 0.5314, 0.6739], ["Cl", "4e", 0.2648, 0.1162, 0.4016]], "relaxed_in": "r²SCAN+rVV10", "starting_structure": "a measured one from the Crystallography Open Database"}, "values": {"r²SCAN_gap_without_the_coupling_eV": 2.82, "r²SCAN_gap_with_the_coupling_eV": 2.72, "valence_top_at": "Γ", "conduction_bottom_at": "near k = (0.42, 0, −0.17)", "valence_spin_splitting_meV": 0, "valence_spin_splitting_coefficient_α_eV_Å": 0, "conduction_spin_splitting_meV": 0, "conduction_spin_splitting_coefficient_α_eV_Å": 0}, "ground_state": {"method": "r²SCAN+rVV10", "program": "dft", "energy_above_hull_meV_per_atom": 305, "magnetic_order": "none"}, "notes_on_the_results": {"notes": ["Without the coupling, neither edge is a threefold level that lies clear of the other bands, so no split-off energy is given.", "The remaining notes are on the crystal's structure and ground state.", "Its cell's c ends 8% shorter than in the measured structure from which it began. The calculation leaves out thermal and zero-point expansion."]}, "run_times": {"this_property": ["r²SCAN single point (50 atoms, 12 k-points): 25 s on 4 vCPUs (AMD EPYC).", "r²SCAN single point (50 atoms, 56 k-points): 17 s on 16 vCPUs (AMD EPYC).", "r²SCAN single point with band energies, 2 runs (50 atoms, 12 k-points): 20 s (bands at 21 k-points) and 34 s (bands at 81 k-points) on 16 vCPUs (AMD EPYC).", "r²SCAN+SOC single point with band energies (50 atoms, 12 k-points, with a search for the band edges over many further k-points): 62 s on 16 vCPUs (AMD EPYC).", "Together these used 37 vCPU-minutes."]}}